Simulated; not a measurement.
{"formula": "Sr2Cu5F14", "space_group": "C2/c", "property": "orbital make-up of the electronic states", "method": {"name": "r²SCAN+U (U = 3 eV on Cu), with Löwdin's projections of the states", "program": "our DFT code", "known_error": "In our tests on eleven compounds of Cr to Ni, VASP's U, which acts on other orbitals than our DFT code's, gave the d states 1 to 9 points more of the valence edge, in one made the lowest empty state another band's, and moved the d states' centre up by up to 0.4 eV and the anion's p down by up to 0.6 in the five where those were compared, while another choice of orbitals often changes a share by 10 to 60% of itself."}, "notes": ["Our DFT code projects the states on free atoms' orbitals, made orthogonal by Löwdin's method, and our own script averages over energy, so counts and shares are approximate.", "A shell's centre is the mean energy of the middle 80% of its filled states, over all its element's atoms, and its marks are the means around their 10% and 90% points. Its count includes its share of the bonds, so a formally empty shell has one too.", "What a shell has below the lowest energy that is counted, as in the 2s bands of N, O and F, is left out, so its count can be short.", "Energies are from the valence-band top, and states are counted down to −12 eV. A shell may have gaps between its marks, so its centre is a mean and needn't be a level. Weight in a distant band can pull a mark far out, and the centre too.", "The U lowers the filled states of the shell that it acts on and raises the empty ones, so these figures depend on its size.", "The shares of the highest filled and the lowest empty state are means over any states that are degenerate with them. Those within 0.3 eV can differ, since a flatter band nearby can outweigh that state.", "The rest of the states lies in shells that aren't named, such as most elements' outer s, or in no orbital, as between the atoms. Most metals' empty p shells aren't projected on, so their neighbours' counts and shares take in part of that weight.", "The empty d shell of Sr is projected on for the shares, and not for the counts.", "The d shell of Sr is wide enough to take in part of the neighbours' states, so its weight in the filled states can be too high.", "The remaining notes are on the crystal's structure and ground state.", "In our tests on five chlorides and bromides, the gap in r²SCAN with a U was up to 1.5 eV too narrow. We have tested no fluoride, whose gap may be several eV too narrow.", "r²SCAN+U can choose the wrong magnetic order, or give one to a crystal that really has none."], "caution": "The crystal's structure or ground state is in some doubt; see the notes after the results.", "values": {"filled_shells": {"Cu 3d": {"electrons_per_atom": 9.1, "centre_eV": -2.89, "lower_mark_eV": -5.3, "upper_mark_eV": -0.9}, "F 2p": {"electrons_per_atom": 5.7, "centre_eV": -3.01, "lower_mark_eV": -5.1, "upper_mark_eV": -1.2}}, "shares_within_0.3_eV_of_the_valence_band_top_percent": {"Cu 3d": 54, "F 2p": 44, "the rest": 2}, "shares_within_0.3_eV_of_the_conduction_band_bottom_percent": {"Cu 3d": 78, "F 2p": 19, "the rest": 3}, "shares_of_the_highest_filled_state_percent": {"F 2p": 50, "Cu 3d": 49, "the rest": 2}, "shares_of_the_lowest_empty_state_percent": {"Cu 3d": 80, "F 2p": 15, "Sr 4d": 1, "the rest": 4}}, "structure": {"cell": {"a": 17.727, "b": 6.464, "c": 10.241, "beta": 118.21}, "sites": [["Sr", "8f", 0.1707, 0.1153, 0.1388], ["Cu", "4e", 0, 0.1396, 0.25], ["Cu", "8f", 0.0394, 0.3535, 0.6424], ["Cu", "8f", 0.1749, 0.3853, 0.4929], ["F", "8f", 0.0396, 0.351, 0.1353], ["F", "8f", 0.0443, 0.0614, 0.6466], ["F", "8f", 0.0778, 0.3533, 0.895], ["F", "8f", 0.1101, 0.135, 0.4125], ["F", "8f", 0.1501, 0.345, 0.655], ["F", "8f", 0.221, 0.3615, 0.3596], ["F", "8f", 0.2472, 0.0905, 0.8903]], "relaxed_in": "r²SCAN+U (U = 3 eV on Cu)", "starting_structure": "a calculated one from the Open Quantum Materials Database"}, "ground_state": {"method": "r²SCAN+U", "program": "our DFT code", "energy_above_hull_meV_per_atom": 18, "magnetic_order": "antiferromagnetic"}, "notes_on_the_results": {"notes": ["The remaining notes are on the crystal's structure and ground state.", "The electrons with a U may settle in several states, and this is the lowest that a search found in this cell."]}, "run_times": {"this_property": ["Our DFT code, r²SCAN+U single point with density of states, 2 runs (42 atoms, 75 k-points, 600-point k-mesh for the density of states, spin-polarised): 11 to 16 min each on 16 vCPUs (AMD EPYC).", "Of these, the runs added for the analysis of the shells (methods run: r²SCAN+U) used 2.9 vCPU-hours.", "Of these, the runs added for the analysis of the band edges (methods run: r²SCAN+U) used 4.4 vCPU-hours.", "A calculation may also rest on runs that weren't added for it."]}}